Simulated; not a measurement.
{"property": "hyperfine couplings of a paramagnetic defect, as ESR and ENDOR would see them", "host": "β-Ga₂O₃", "formula": "Ga2O3", "defect": "Be on a site of Ga next to a vacancy of Ga", "symbol": "Be_Ga–v_Ga", "charge": -1, "spin_S": "1/2", "lies_on": "site 1 of Ga's 2 kinds (4 O at a mean 1.84 Å in the crystal) and site 2 of Ga's 2 kinds (6 O at a mean 2.00 Å in the crystal)", "method": "Every coupling is calculated by DFT, and not measured, in the plane-wave PAW program VASP 6.6.1 (a patched build), with the tensors as in Szász, Hornos, Marsman and Gali (Phys. Rev. B 88, 075202). Each is under its method's name: the screened hybrid HSE06; DD-PBE0, an unscreened hybrid with a share of 1/ε∞ = 0.265 of exact exchange (with ε∞ from r²SCAN in our DFT code); the meta-GGA r²SCAN; or the GGA PBEsol. With less exact exchange a trapped carrier tends to spread further. The cell has 170 sites, on r²SCAN's lattice from our DFT code, with the Γ point alone, a cutoff of 405 eV and the PAW files Be_sv, Ga_d_GW and O. The starting structure and the spin came from an earlier search over sites, shapes and spins, in r²SCAN and HSE06 in our DFT code. HSE06 relaxed it at that spin, aiming at forces under 0.05 eV/Å. Each method was then made self-consistent at that one structure and spin, from HSE06's orbitals. The contact term includes VASP's perturbative term for the core's polarisation at O, which VASP finds with a GGA's potential in every method. It leaves out the frozen core's polarisation at Ga. The calculation is scalar-relativistic, with no spin–orbit coupling, and so has no g shift and no orbital term. It has no vibrations either. Nuclear spins, moments and abundances are from EasySpin's table, after Stone (IAEA INDC(NDS)-0658 and 0650).", "lab_check": "For nuclei other than transition-metal guests' own, the method passed its check against 73 measured couplings of 45 centres: HSE06's median error in a coupling's size was 7%, with 65 within 30%. DD-PBE0's was 7%, r²SCAN's 10% and PBEsol's 19%. HSE06's median error in 16 measured quadrupole couplings' sizes was 8%, and 58 of 71 centres had the point group of their source's model. Signs weren't checked, and many of the measured values were read from abstracts or from others' tables. Another 8 measured centres have no finished calculation.", "known_error": "In tests in HSE06 on a few centres, the largest coupling of the atom with the most spin changed by up to 7% in a cell twice as large (5 centres, in SiC, AlN, Si₃N₄ and HfO₂), by up to 3% with a higher cutoff and finer grids (9 centres), and by under 1% when relaxed further (10). In the first two of those tests, weaker couplings changed by up to 11% and 6%. All of those were at the Γ point. For five more centres in smaller cells of InGaZnO₄, In₂O₃ and ZnO, three of them at a mean-value point, the higher cutoff and finer grids changed none by over 4%. In narrower gaps the spin reaches further, and the errors are larger: for Se⁺ in Si, in PBEsol, 512 sites on a mesh changed the nearest Si's coupling by about 20%, and a weaker one by over a factor of two. Each PAW file was tested on a few small radicals or free ions, against all-electron X2C in PySCF in the same functional, with the coupling's operator by our own code. Each isotope below has VASP's error in a for the worst test with s-like spin, and for the worst with pure p or d spin, whose a comes from polarisation alone, where there was such a test. Those errors are percentages of the all-electron HSE06 value, and a positive one lies on the side away from zero. With p or d spin, much of r²SCAN's and PBEsol's difference from HSE06 in a is this error in the core's treatment, so b and the atoms' spins compare the functionals more fairly. The field gradients weren't tested in that way. Quadrupole couplings of B, Zn, Ga, Ge and In may be somewhat off. Searching 61 defects again, with three times the random moves, found a lower state at 7 of their 183 stable charges (4%).", "definitions": "Couplings are for H = S·A·I, with the state's whole spin S, and include the sign of the isotope's magnetic moment. The isotropic part a is the contact term. The axial part b is half of the dipolar principal value of largest size, so an axial tensor has a + 2b along its axis and a − b across it. At g = 2, 28.0 MHz splits a line by 1 mT. Vzz is the electric field gradient's principal value of largest size, and η is |Vxx − Vyy|/|Vzz|. In the methods other than HSE06, b and Vzz are from the principal values whose axes lie nearest to HSE06's. An atom's spin is the net spin, in electrons, of all the space that is nearer to it than to any other atom, so a vacancy's is shared among its neighbours. The parts by angular momentum are those within its PAW sphere, which misses much of a diffuse orbital and can take in some of a neighbour's. Places are in Å from the defect's middle. They and the axes are in the Cartesian frame of the primitive cell below. A small v is a vacancy.", "notes": ["In the search this charge was never the lowest, at any Fermi level in the gap, so it would be seen only out of equilibrium, as after light or irradiation.", "Another state, with S = 3/2, was relaxed too, and in HSE06 lies 0.06 eV below this one, which is too close to tell which is the ground state.", "The quadrupole coupling of Be may be somewhat too large, through its PAW file.", "In r²SCAN the a of Be is a little rough. "], "structure_in_HSE06": {"in_words": "One Ga lies between the sites, with 5 O at 1.87 to 1.99 Å. One Be lies 0.80 Å from a 6-fold site of Ga, with 3 O at 1.54 to 1.61 Å. A 4-fold site of Ga is empty, 1.64 Å from the Ga and 3.00 Å from the Be. A 4-fold site of Ga is empty, 2.00 Å from the Ga and 3.87 Å from the Be. The two empty sites are 3.62 Å apart. Those two atoms are 3.03 Å apart. Of the host's other atoms, these have drawn together: O–O from 2.96 to 1.30 Å. Of the host's other atoms, these have drawn apart: O–Ga from 2.01 to 2.72 Å and O–Ga from 2.08 to 2.90 Å. A host's atom between the sites, with an empty site beside it, has sometimes just swung aside, with its bonds whole.", "atoms_as_element_x_y_z_spin": ["Ga 0.47 0.48 0.45 0.00", "Be -1.60 -1.16 -1.03 0.00", "O 1.78 -0.76 -1.21 0.44", "O 2.71 -0.14 -1.90 0.52", "O -1.13 0.19 -0.47 0.00", "O -1.29 -2.54 -0.34 0.00", "O -2.84 -1.17 -2.05 0.00", "O 0.84 1.79 -1.00 0.00", "O 0.33 -1.12 1.54 0.00", "O 0.24 1.86 1.74 0.00", "O 2.32 0.41 1.02 0.01", "O -2.27 0.33 2.89 0.00", "O -0.81 -2.82 -2.96 0.00", "Ga -4.29 -1.19 -0.87 0.00"]}, "spin_on_all_atoms_by_element": {"HSE06": {"Be": 0.0, "Ga": 0.0, "O": 1.0}, "DD-PBE0": {"Be": 0.0, "Ga": 0.0, "O": 1.0}, "r²SCAN": {"Be": 0.0, "Ga": 0.0, "O": 1.0}, "PBEsol": {"Be": 0.0, "Ga": 0.01, "O": 0.99}}, "isotopes": {"⁶⁹Ga": {"I": "3/2", "γ/2π_MHz/T": 10.248, "Q_barn": 0.171, "natural_abundance_percent": 60.108, "tests_on_radicals": {"with s-like spin": {"all_electron_a_in_HSE06_MHz": 1783, "VASP's_error_percent": {"HSE06": -1, "r²SCAN": -3, "PBEsol": 0}}, "with pure p spin": {"all_electron_a_in_HSE06_MHz": -310, "VASP's_error_percent": {"HSE06": 22, "r²SCAN": 31, "PBEsol": 5}}, "VASP's_error_in_b_in_HSE06_percent": -2}}, "⁹Be": {"I": "3/2", "γ/2π_MHz/T": -5.983, "Q_barn": 0.0529, "natural_abundance_percent": 100.0, "tests_on_radicals": {"with s-like spin": {"all_electron_a_in_HSE06_MHz": -180, "VASP's_error_percent": {"HSE06": 0, "r²SCAN": -8, "PBEsol": 1}}, "VASP's_error_in_b_in_HSE06_percent": -4}}, "¹⁷O": {"I": "5/2", "γ/2π_MHz/T": -5.774, "Q_barn": -0.0256, "natural_abundance_percent": 0.038, "tests_on_radicals": {"with s-like spin": {"all_electron_a_in_HSE06_MHz": -275, "VASP's_error_percent": {"HSE06": 3, "r²SCAN": 15, "PBEsol": 6}}, "with pure p spin": {"all_electron_a_in_HSE06_MHz": -58.8, "VASP's_error_percent": {"HSE06": 5, "r²SCAN": 69, "PBEsol": 19}}, "VASP's_error_in_b_in_HSE06_percent": 2}}}, "about_the_shells": "No symmetry was imposed on the runs. The approximate point group has those of the crystal's operations that keep the nearby atoms within 0.07 Å (0.2 Å in a flexible network, if its bonds match), and the main spins and their couplings within 15%, in HSE06 or on a mesh if one was run. Spins and tensors are averaged over it, since the supercell and its k-point often have less symmetry than the defect. Where they split like nuclei by more than that, the group found is too low. A shell is the nuclei of one element that lie about as far from the defect's middle and whose principal values match within about 5% of the largest, by symmetry or by chance. Its values are their mean, and its place, neighbours and axis are those of one of them. Only the defect's own atoms, those with the most spin and the most strongly coupled are given, and none that lies nearly as close to the defect's image in the next cell. The values are for one frozen structure, whose spin can be gathered on fewer atoms than ESR finds. A real centre that hops or tunnels between like distortions shows their average, and one on another of the host's sites may differ.", "approximate_point_group": "C1", "shells": [{"nucleus": "⁶⁹Ga", "count": 1, "role": "the defect's own", "place_Å": "0.47 0.48 0.45", "from_the_nearest_atom_with_the_most_spin_Å": 3.3, "neighbours": "5 O at 1.87 to 1.99 Å", "spin_on_each_atom": {"HSE06": -0.002, "DD-PBE0": -0.001, "r²SCAN": -0.002, "PBEsol": -0.002}, "spin_in_its_sphere_in_HSE06": {"p": -0.001}, "isotropic_a_MHz": {"HSE06": -4.19, "DD-PBE0": -4.02, "r²SCAN": -4.8, "PBEsol": -6.45}, "axial_b_MHz": {"HSE06": 0.36, "DD-PBE0": 0.36, "r²SCAN": 0.26, "PBEsol": 0.27}, "principal_values_in_HSE06_MHz": [-4.61, -4.48, -3.47], "axis_of_b_in_HSE06": "-0.49 0.32 0.81", "quadrupole_coupling_eQVzz/h_MHz": {"HSE06": 30.8, "DD-PBE0": 30.9, "r²SCAN": 29.9, "PBEsol": 29.3}, "η_in_HSE06": 0.95}, {"nucleus": "⁹Be", "count": 1, "role": "the defect's own", "place_Å": "-1.60 -1.16 -1.03", "from_the_nearest_atom_with_the_most_spin_Å": 4.51, "neighbours": "3 O at 1.54 to 1.61 Å", "spin_on_each_atom": {"HSE06": 0.0, "DD-PBE0": 0.0, "r²SCAN": 0.0, "PBEsol": 0.0}, "isotropic_a_MHz": {"HSE06": 0.02, "DD-PBE0": 0.02, "r²SCAN": 0.02, "PBEsol": 0.02}, "axial_b_MHz": {"HSE06": -0.19, "DD-PBE0": -0.19, "r²SCAN": -0.18, "PBEsol": -0.18}, "principal_values_in_HSE06_MHz": [-0.36, 0.21, 0.21], "axis_of_b_in_HSE06": "0.98 0.16 -0.12", "quadrupole_coupling_eQVzz/h_MHz": {"HSE06": 2.04, "DD-PBE0": 2.04, "r²SCAN": 1.94, "PBEsol": 1.95}, "η_in_HSE06": 0.32}, {"nucleus": "¹⁷O", "count": 1, "role": "the one with the most spin in HSE06", "place_Å": "2.71 -0.14 -1.90", "neighbours": "1 O at 1.30 Å and 1 Ga at 2.20 Å", "spin_on_each_atom": {"HSE06": 0.515, "DD-PBE0": 0.517, "r²SCAN": 0.497, "PBEsol": 0.471}, "spin_in_its_sphere_in_HSE06": {"s": 0.009, "p": 0.425}, "isotropic_a_MHz": {"HSE06": -46.4, "DD-PBE0": -47.4, "r²SCAN": -69.3, "PBEsol": -20.6}, "core's_part_of_a_in_HSE06_MHz": 74.3, "axial_b_MHz": {"HSE06": -89.8, "DD-PBE0": -90.3, "r²SCAN": -86.9, "PBEsol": -79.2}, "principal_values_in_HSE06_MHz": [-226, 45.6, 41.4], "axis_of_b_in_HSE06": "0.62 -0.01 0.78", "quadrupole_coupling_eQVzz/h_MHz": {"HSE06": 15.5, "DD-PBE0": 15.5, "r²SCAN": 15.1, "PBEsol": 14.1}, "η_in_HSE06": 0.89}, {"nucleus": "¹⁷O", "count": 1, "place_Å": "1.78 -0.76 -1.21", "from_the_nearest_atom_with_the_most_spin_Å": 1.3, "neighbours": "1 O at 1.30 Å and 1 Ga at 1.97 Å", "spin_on_each_atom": {"HSE06": 0.443, "DD-PBE0": 0.443, "r²SCAN": 0.438, "PBEsol": 0.427}, "spin_in_its_sphere_in_HSE06": {"s": 0.008, "p": 0.367}, "isotropic_a_MHz": {"HSE06": -44.3, "DD-PBE0": -45.4, "r²SCAN": -62.9, "PBEsol": -19.8}, "core's_part_of_a_in_HSE06_MHz": 65.2, "axial_b_MHz": {"HSE06": -78.6, "DD-PBE0": -78.8, "r²SCAN": -77.4, "PBEsol": -72.9}, "principal_values_in_HSE06_MHz": [-202, 36.9, 31.8], "axis_of_b_in_HSE06": "0.59 0.05 0.80", "quadrupole_coupling_eQVzz/h_MHz": {"HSE06": -13.6, "DD-PBE0": -13.6, "r²SCAN": -13.6, "PBEsol": -12.9}, "η_in_HSE06": 0.7}, {"nucleus": "⁶⁹Ga", "count": 1, "place_Å": "2.16 -2.65 -0.83", "from_the_nearest_atom_with_the_most_spin_Å": 2.78, "neighbours": "4 O at 1.80 to 1.97 Å", "spin_on_each_atom": {"HSE06": -0.001, "DD-PBE0": -0.002, "r²SCAN": -0.002, "PBEsol": 0.0}, "spin_in_its_sphere_in_HSE06": {"s": -0.002, "p": -0.004, "d": 0.003}, "isotropic_a_MHz": {"HSE06": -42.7, "DD-PBE0": -42.1, "r²SCAN": -55.5, "PBEsol": -46.0}, "axial_b_MHz": {"HSE06": 1.77, "DD-PBE0": 1.77, "r²SCAN": 1.87, "PBEsol": 1.98}, "principal_values_in_HSE06_MHz": [-46.1, -42.9, -39.2], "quadrupole_coupling_eQVzz/h_MHz": {"HSE06": 48.6, "DD-PBE0": 48.8, "r²SCAN": 46.6, "PBEsol": 45.5}, "η_in_HSE06": 0.64}, {"nucleus": "⁶⁹Ga", "count": 1, "place_Å": "3.44 -1.28 -3.63", "from_the_nearest_atom_with_the_most_spin_Å": 2.2, "neighbours": "6 O at 1.89 to 2.20 Å", "spin_on_each_atom": {"HSE06": 0.0, "DD-PBE0": 0.0, "r²SCAN": 0.0, "PBEsol": 0.001}, "spin_in_its_sphere_in_HSE06": {"s": -0.001, "p": -0.001, "d": 0.001}, "isotropic_a_MHz": {"HSE06": -18.5, "DD-PBE0": -18.4, "r²SCAN": -22.2, "PBEsol": -16.8}, "axial_b_MHz": {"HSE06": 1.29, "DD-PBE0": 1.29, "r²SCAN": 1.12, "PBEsol": 1.44}, "principal_values_in_HSE06_MHz": [-19.9, -19.7, -15.9], "axis_of_b_in_HSE06": "-0.35 0.53 0.77", "quadrupole_coupling_eQVzz/h_MHz": {"HSE06": 14.9, "DD-PBE0": 15.0, "r²SCAN": 14.1, "PBEsol": 13.4}, "η_in_HSE06": 0.4}, {"nucleus": "⁶⁹Ga", "count": 1, "place_Å": "5.34 0.32 -1.43", "from_the_nearest_atom_with_the_most_spin_Å": 2.72, "neighbours": "5 O at 1.86 to 2.05 Å", "spin_on_each_atom": {"HSE06": 0.002, "DD-PBE0": 0.002, "r²SCAN": 0.002, "PBEsol": 0.003}, "spin_in_its_sphere_in_HSE06": {"s": -0.001, "d": 0.001}, "isotropic_a_MHz": {"HSE06": -10.5, "DD-PBE0": -10.7, "r²SCAN": -9.97, "PBEsol": -5.02}, "axial_b_MHz": {"HSE06": 1.02, "DD-PBE0": 1.01, "r²SCAN": 0.98, "PBEsol": 1.17}, "principal_values_in_HSE06_MHz": [-11.6, -11.5, -8.5], "axis_of_b_in_HSE06": "0.97 0.07 0.24", "quadrupole_coupling_eQVzz/h_MHz": {"HSE06": 17.8, "DD-PBE0": 18.0, "r²SCAN": 17.1, "PBEsol": 16.5}, "η_in_HSE06": 0.82}, {"nucleus": "⁶⁹Ga", "count": 1, "place_Å": "0.54 -2.73 -4.17", "from_the_nearest_atom_with_the_most_spin_Å": 4.07, "neighbours": "4 O at 1.81 to 1.85 Å", "spin_on_each_atom": {"HSE06": 0.001, "DD-PBE0": 0.001, "r²SCAN": 0.001, "PBEsol": 0.002}, "spin_in_its_sphere_in_HSE06": {"p": 0.001}, "isotropic_a_MHz": {"HSE06": 4.54, "DD-PBE0": 4.47, "r²SCAN": 5.94, "PBEsol": 8.16}, "axial_b_MHz": {"HSE06": 0.85, "DD-PBE0": 0.84, "r²SCAN": 1.02, "PBEsol": 1.16}, "principal_values_in_HSE06_MHz": [6.24, 3.86, 3.51], "axis_of_b_in_HSE06": "0.45 0.83 0.33", "quadrupole_coupling_eQVzz/h_MHz": {"HSE06": -20.4, "DD-PBE0": -20.4, "r²SCAN": -19.9, "PBEsol": -19.9}, "η_in_HSE06": 0.36}], "agreement_between_methods": {"about": "Each is against HSE06. The overlap is 1 − Σ|s − s′|/Σ(|s| + |s′|) over all atoms, and is 1 where their spins are the same. The counts and the mean are over the shells above that have a principal value of 5 MHz or more in HSE06, and the mean is of the changes' sizes, in the principal value whose axis lies nearest to that of HSE06's largest. DD-PBE0 has nearly HSE06's share of exact exchange in this host, so their agreement is little test.", "DD-PBE0": {"overlap_of_the_atoms'_spins": 1.0, "shells_with_the_same_sign_of_a": "6 of 6", "same_strongest_shell": true, "mean_change_in_the_largest_principal_value_percent": 1}, "r²SCAN": {"overlap_of_the_atoms'_spins": 0.98, "shells_with_the_same_sign_of_a": "6 of 6", "same_strongest_shell": true, "mean_change_in_the_largest_principal_value_percent": 16}, "PBEsol": {"overlap_of_the_atoms'_spins": 0.94, "shells_with_the_same_sign_of_a": "6 of 6", "same_strongest_shell": true, "mean_change_in_the_largest_principal_value_percent": 28}}, "host_crystal": {"space_group": "C2/m", "primitive_cell_Å": ["0.0000 3.0398 0.0000", "-1.3888 0.0000 5.6410", "6.1283 -1.5199 0.0022"], "supercell_matrix": [[-2, -2, -1], [-4, 1, 0], [1, -1, -2]], "nearest_image_Å": 12.6}, "run_times": ["a rough start in PBEsol or PBEsol+U, an HSE06 relaxation, and the couplings in HSE06 and then in the three other methods, in VASP (169 atoms): 18,815 s on 32 vCPUs (AMD EPYC).", "a rough start in PBEsol or PBEsol+U and an HSE06 relaxation of the other state, in VASP (169 atoms): 11,110 s on 32 vCPUs (AMD EPYC)."]}